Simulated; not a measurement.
{"formula": "Mn2Pd3Pt2", "space_group": "C2/m", "property": "altermagnetism and spin splitting", "method": {"name": "r²SCAN", "program": "dft", "known_error": "Its classing of a given order agreed with a second analysis for all 137 antiferromagnets in our tests, so it is as sure as the calculated order and structure."}, "notes": ["In the calculated order, spins are opposed in all of the Mn–Mn pairs at 2.81 Å and in none at 3.85 Å. The real crystal's pattern can be another.", "The values leave out spin–orbit coupling.", "The remaining notes are on the crystal's structure and ground state.", "A non-collinear magnetic order, of which none was calculated, may be lower.", "r²SCAN can give a metal moments that are too large, or that the real one lacks, and can choose the wrong order."], "structure": {"cell": {"a": 8.802, "b": 3.854, "c": 6.232, "beta": 98.61}, "sites": [["Mn", "4i", 0.4263, 0, 0.2842], ["Pd", "2a", 0, 0, 0], ["Pd", "4i", 0.2834, 0, 0.8551], ["Pt", "4i", 0.1377, 0, 0.4259]], "relaxed_in": "r²SCAN", "starting_structure": "a calculated one from the Alexandria database"}, "values": {"is_altermagnet": false, "largest_spin_moment_within_a_sphere_μB": 4.1}, "ground_state": {"method": "r²SCAN", "program": "dft", "energy_above_hull_meV_per_atom": 41, "magnetic_order": "antiferromagnetic"}, "notes_on_the_results": {"notes": ["It isn't an altermagnet, since a translation takes one spin's atoms to the other's, which makes the two spins' bands the same at every k-point. None of the orders that were searched is one."]}}